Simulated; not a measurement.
{"formula": "CaRh12B6", "space_group": "R-3m", "property": "orbital make-up of the electronic states", "method": {"name": "r²SCAN, with Löwdin's projections of the states", "program": "our DFT code", "known_error": "In our tests on 61 crystals, our DFT code and VASP agreed within 0.05 eV on a centre and 1 point on a share nine times in ten, but another choice of orbitals often changes a share by 10 to 60% of itself, and typically moves a centre by 0.1 eV, or by 0.3 for an early metal's d and 0.7 for a metal's p."}, "notes": ["Our DFT code projects the states on free atoms' orbitals, made orthogonal by Löwdin's method, and our own script averages over energy, so counts and shares are approximate.", "A shell's centre is the mean energy of the middle 80% of its filled states, over all its element's atoms, and its marks are the means around their 10% and 90% points. Its count includes its share of the bonds, so a formally empty shell has one too.", "Energies are from the Fermi level, and states are counted down to −12 eV, or −17 for B 2p. A shell may have gaps between its marks, so its centre is a mean and needn't be a level. Weight in a distant band can pull a mark far out, and the centre too.", "Densities of states are of both spins, and are converged to about 5%, except beside narrow peaks and in dips. Those at the Fermi level are averaged over about 0.1 eV, so beside a steep edge they take in its tail.", "The rest of the states lies in shells that aren't named, such as most elements' outer s, or in no orbital, as between the atoms. Most metals' empty p shells aren't projected on, so their neighbours' counts and shares take in part of that weight.", "The empty d shell of Ca is projected on for the shares, and not for the counts.", "The d shell of Ca is wide enough to take in part of the neighbours' states, so its weight at the Fermi level can be too high."], "values": {"filled_shells": {"Rh 4d": {"electrons_per_atom": 8.1, "centre_eV": -3.16, "lower_mark_eV": -6.0, "upper_mark_eV": -0.8}, "B 2p": {"electrons_per_atom": 2.4, "centre_eV": -4.46, "lower_mark_eV": -6.5, "upper_mark_eV": -1.6}}, "states_at_the_fermi_level_per_eV_per_atom": 0.77, "mean_states_per_eV_per_atom_in_ranges_from_the_fermi_level": {"−1.5 to 0 eV": 0.87, "−0.3 to 0 eV": 0.92, "0 to 0.3 eV": 0.7, "0 to 1.5 eV": 0.47}, "shares_at_the_fermi_level_percent": {"Rh 4d": 86, "B 2p": 6, "Ca 3d": 1, "the rest": 7}, "states_at_the_fermi_level_per_eV_per_atom_of_its_element": {"Ca 3d": 0.15, "Rh 4d": 1.05, "B 2p": 0.14}}, "structure": {"cell": {"a": 10.144, "c": 8.013}, "sites": [["Ca", "3a", 0, 0, 0], ["Rh", "18g", 0.3663, 0, 0.5], ["Rh", "18h", 0.0886, 0.9114, 0.3634], ["B", "18h", 0.1459, 0.8541, 0.6204]], "relaxed_in": "r²SCAN", "starting_structure": "a calculated one from the Alexandria database"}, "ground_state": {"method": "r²SCAN", "program": "our DFT code", "energy_above_hull_meV_per_atom": 40, "magnetic_order": "none"}, "notes_on_the_results": {"notes": ["Within 1.5 eV of the Fermi level the density of states, per eV and atom and averaged over about 0.1 eV, is highest (1.33) at −1.35 eV. Within 1.5 eV of the Fermi level it is lowest (0.34) at +1.05 eV."]}, "run_times": {"this_property": ["Our DFT code, r²SCAN single point with density of states, 2 runs (19 atoms, 6×6×6 k-mesh, 11×11×11 k-mesh for the density of states): 19 to 39 s each on 16 vCPUs.", "Of these, the runs added for the analysis of the shells (methods run: r²SCAN) used 10 vCPU-minutes.", "Of these, the runs added for the analysis of the Fermi level (methods run: r²SCAN) used 5.1 vCPU-minutes.", "A calculation may also rest on runs that weren't added for it."]}}